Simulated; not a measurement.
{"formula": "Ca2RuZnN", "space_group": "P4/mmm", "property": "relaxed structure and formation energy", "method": {"name": "r²SCAN", "program": "dft", "known_error": "On compounds other than oxides and halides in our tests, it missed measured formation enthalpies by 0.06 eV per atom and volumes by 1.6% on average. Its competing phases and elements may have used any of our builds. Put on one zero, their energies agreed within 0.13 meV per atom in nine of ten, but about one magnetic run in fifty ended in another state."}, "notes": ["A learned potential took the relaxation's first steps, and DFT finished it. No distortion of lower symmetry was looked for, except any that an order of spins or orbitals brings, so the crystal may be unstable against one.", "The hull is built from a list of measured and predicted phases of these elements, in the same method. Most of those were relaxed by a learned potential and then loosely by DFT, which in a few left the potential's cell as it was.", "In our tests the cohesive energies of 22 transition metals missed by 0.4 eV per atom on average, and a compound carries its elements' errors in proportion.", "The states at the Fermi level are averaged over about 0.1 eV.", "The formation energy is relative to fcc Ca, hcp Ru, hcp Zn and N₂ molecules.", "Our list of phases has no other structure of this formula, so none was compared."], "structure": {"cell": {"a": 4.968, "c": 3.796}, "sites": [["Ca", "2e", 0, 0.5, 0.5], ["Ru", "1a", 0, 0, 0], ["Zn", "1c", 0.5, 0.5, 0], ["N", "1b", 0, 0, 0.5]], "relaxed_in": "r²SCAN", "before_relaxation": {"source": "a calculated one from the Alexandria database", "space_group": "P4/mmm", "cell": {"a": 5.02, "c": 3.816}, "sites": [["Ca", "2e", 0, 0.5, 0.5], ["Ru", "1a", 0, 0, 0], ["Zn", "1c", 0.5, 0.5, 0], ["N", "1b", 0, 0, 0.5]]}}, "values": {"formation_energy_eV_per_atom": -0.499, "energy_above_hull_meV_per_atom": 86, "cohesive_energy_eV_per_atom": 3.84, "band_gap_eV": 0.0, "states_at_fermi_level_per_eV_per_atom": 0.44, "unenhanced_sommerfeld_coefficient_mJ_per_K2_per_mol_of_atoms": 1.05, "density_g_per_cm3": 4.62, "volume_Å3_per_atom": 18.74, "magnetic_order": "none", "dimensions_of_bonding": 3, "is_polar": false, "nearest_neighbours_Å": {"Ru–N": 1.9, "Ca–N": 2.48, "Ca–Zn": 3.13}, "neighbours": {"Ca": "2 N at 2.48 Å (180° apart), 4 Ru at 3.13 Å and 4 Zn at 3.13 Å", "Ru": "2 N at 1.90 Å (180° apart), 8 Ca at 3.13 Å and 4 Zn at 3.51 Å", "Zn": "8 Ca at 3.13 Å and 4 Ru at 3.51 Å", "N": "2 Ru at 1.90 Å (180° apart) and 4 Ca at 2.48 Å [NRu₂Ca₄ octahedron]"}, "shortest_distances_of_other_pairs_Å": {"Ca–Ca": 3.51, "Ru–Ru": 3.8, "Zn–Zn": 3.8}, "lowest_mixture_of_other_formulas": [{"formula": "Ca2N", "space_group": "R-3m", "share_of_atoms": 0.6, "formation_energy_eV_per_atom": -0.897, "structure_is_from": "the Materials Project"}, {"formula": "RuZn3", "space_group": "I4/mmm", "share_of_atoms": 0.267, "formation_energy_eV_per_atom": -0.175, "structure_is_from": "the Materials Project"}, {"formula": "Ru", "share_of_atoms": 0.133}], "energy_above_that_mixture_meV_per_atom": 86}, "notes_on_the_results": {"notes": ["No lower state came from starting with parallel or opposed spins."]}, "run_times": {"relaxation_and_ground_state": ["The learned potential PET-MAD, first guess at the structure, which DFT may not use (5 atoms): 16 s on 4 vCPUs (AMD EPYC).", "r²SCAN single point, 13 runs: from 7 s (5 atoms, 350 k-points, spin-polarised, light settings) to 21 s (10 atoms, 192 k-points, spin-polarised, light settings) on 4 vCPUs (AMD EPYC), summing to 2.5 min.", "r²SCAN relaxation, 2 runs (5 atoms, 4 steps): 12 s (384 k-points) and 16 s (882 k-points) on 4 vCPUs (AMD EPYC).", "r²SCAN single point with band energies (5 atoms, 448 k-points, bands at 228 k-points): 13 s on 4 vCPUs (AMD EPYC).", "Together these used 14 vCPU-minutes."]}}